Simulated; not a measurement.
{"conductor": "WSi2 (C11b)", "space_group": "I4/mmm (139)", "shape": "a free-standing (101) film with both faces ending in Si that, as cut, lies 0.99 Å above the next layer, of W", "atoms_in_the_bare_cut's_repeat": "W6Si12", "nominal_thickness_nm_at_r²SCAN's_lattice": 1.78, "series": ["The (101) films of WSi2 (C11b) with both faces ending in Si that, as cut, lies 0.99 Å above the next layer, of W", "Conductors' bare films of about 1.8 nm in thickness"], "about": "The ballistic conductance counts the channels that are open along the current, with the atoms at rest. It's the most that this perfect periodic structure could pass, with ideal contacts, and isn't a resistivity: a real line conducts far less once it's longer than a mean free path, and roughness can scatter its surface's states most.", "method": "Plane-wave PAW DFT in VASP, in r²SCAN, PBEsol, RPBE and PBEsol+SOC, at 450 eV, with the datasets Si and W_sv, about 15 Å of vacuum and no dipole correction. The structure is r²SCAN's, and in PBEsol and RPBE it's scaled evenly to that method's own bulk volume, without being relaxed again. PBEsol+SOC adds spin–orbit coupling to PBEsol's converged potential, without further self-consistency. The self-consistent run, which gives the work function, has a Gaussian smearing of 0.06 eV, and k-points that span 60 Å or more. In its fixed potential we took the bands and their slopes at 252 k-points in r²SCAN. Our own script then continued each level linearly across its cell of that mesh, found the chemical potential at 300 K, and averaged the number of open channels over the electrons' energies. The bulk's values are calculated likewise, along the same direction. The nominal thickness is that of a layer that holds the conductor's atoms at the bulk's mean volume for an atom. The excess energy is at 0 K, over as much of the bulk crystal as its atoms make. 1 fΩ m² is 10⁻¹⁵ Ω m², and one quantum is 77.5 µS.", "structure_found_by": "It's a flat cut through the crystal. It keeps r²SCAN's bulk lattice along its plane, in the shortest repeat. PBEsol relaxed all its atoms, both as cut and from a shaken start with no symmetry. The shaken one ended no lower, to within 7 meV, so r²SCAN then relaxed the other. Longer repeats and other packings weren't searched, so it needn't be the lowest form, and a real film might reconstruct or break up. r²SCAN's relaxation has 0.1 eV of smearing, and k-points that span 40 Å or more. With those it also tried a start with parallel moments and one with mixed signs. No moment of 0.1 μB stayed that lowers the cell by 3 meV, so the final runs start with no spin.", "tests": "Our sums gave free electrons' exact conductance within 1% in one, two and three dimensions, but they can miscount at a node or a small gap, usually upwards, unless the mesh there is very fine. Several metals' bulk conductances are within about 1% of those that a second code, our DFT code, gave by another method, and CoSi's and CuAl2's within 3%. A finer mesh moved most tested bulks' by at most about 1%. In seven films, of Cu, Ru, Mo, NiAl, MoP, CoSi and NbAs, a cutoff of 600 eV, 5 Å more vacuum, denser k-points or a finer mesh for the bands moved r²SCAN's conductance by at most 1.1%, its excess energy by 0.4% and its work function by 0.03 eV (0.7%). ", "lab_check": "The conductance hasn't been checked against measurements. The work functions missed our check, on 24 clean faces of ten elements, in films of 1.5 nm or more, against Derry, Kern and Worth's recommended values (as arXiv:1902.07811 quotes them). On average r²SCAN's were 0.28 eV (5.9%) off, PBEsol's 0.20 eV (4.2%) and RPBE's 0.41 eV (8.7%), mostly too low, where our mark was 5%. Their changes between faces were 38 to 43% off, against a mark of 35%, though about 89% had the right sign.", "results": {"r²SCAN": {"ballistic_conductance_along": {"[010]": {"in_quanta_of_2e2_over_h_per_nm_of_width": 8.81, "per_area_of_the_cross_section_per_fOhm_m2": 0.383, "the_bulk's_per_fOhm_m2": 0.129, "over_the_bulk's": 2.97, "quanta_with_the_chemical_potential_shifted_by_eV": {"-0.2": 11.2, "-0.1": 10.1, "+0.1": 6.75, "+0.2": 5.81}, "conductivity_over_the_bulk's_if_all_states_had_one_lifetime": 1.64}, "[1-1-1]": {"in_quanta_of_2e2_over_h_per_nm_of_width": 7.84, "per_area_of_the_cross_section_per_fOhm_m2": 0.341, "the_bulk's_per_fOhm_m2": 0.152, "over_the_bulk's": 2.24, "quanta_with_the_chemical_potential_shifted_by_eV": {"-0.2": 8.6, "-0.1": 8.19, "+0.1": 6.65, "+0.2": 5.4}, "conductivity_over_the_bulk's_if_all_states_had_one_lifetime": 0.994}}, "density_of_states_at_the_chemical_potential_per_eV_and_atom_of_the_conductor": 0.371, "the_bulk's_density_of_states": 0.0638, "work_function_eV": 5.13, "excess_energy_eV_per_atom": 0.213, "excess_energy_per_nominal_surface_J_m2": 2.26}, "PBEsol": {"lengths_scaled_by": 0.9988, "ballistic_conductance_along": {"[010]": {"in_quanta_of_2e2_over_h_per_nm_of_width": 9.07, "per_area_of_the_cross_section_per_fOhm_m2": 0.394, "the_bulk's_per_fOhm_m2": 0.136, "over_the_bulk's": 2.91, "quanta_with_the_chemical_potential_shifted_by_eV": {"-0.2": 11.4, "-0.1": 10.4, "+0.1": 6.79, "+0.2": 5.64}, "conductivity_over_the_bulk's_if_all_states_had_one_lifetime": 1.6}, "[1-1-1]": {"in_quanta_of_2e2_over_h_per_nm_of_width": 7.93, "per_area_of_the_cross_section_per_fOhm_m2": 0.345, "the_bulk's_per_fOhm_m2": 0.168, "over_the_bulk's": 2.06, "quanta_with_the_chemical_potential_shifted_by_eV": {"-0.2": 8.87, "-0.1": 8.41, "+0.1": 6.48, "+0.2": 4.99}, "conductivity_over_the_bulk's_if_all_states_had_one_lifetime": 0.874}}, "density_of_states_at_the_chemical_potential_per_eV_and_atom_of_the_conductor": 0.405, "the_bulk's_density_of_states": 0.073, "work_function_eV": 5.1, "excess_energy_eV_per_atom": 0.228, "excess_energy_per_nominal_surface_J_m2": 2.43}, "RPBE": {"lengths_scaled_by": 1.0097, "ballistic_conductance_along": {"[010]": {"in_quanta_of_2e2_over_h_per_nm_of_width": 8.9, "per_area_of_the_cross_section_per_fOhm_m2": 0.383, "the_bulk's_per_fOhm_m2": 0.131, "over_the_bulk's": 2.93, "quanta_with_the_chemical_potential_shifted_by_eV": {"-0.2": 11.4, "-0.1": 10.2, "+0.1": 6.65, "+0.2": 5.52}, "conductivity_over_the_bulk's_if_all_states_had_one_lifetime": 1.61}, "[1-1-1]": {"in_quanta_of_2e2_over_h_per_nm_of_width": 7.79, "per_area_of_the_cross_section_per_fOhm_m2": 0.335, "the_bulk's_per_fOhm_m2": 0.159, "over_the_bulk's": 2.1, "quanta_with_the_chemical_potential_shifted_by_eV": {"-0.2": 8.93, "-0.1": 8.34, "+0.1": 6.37, "+0.2": 4.87}, "conductivity_over_the_bulk's_if_all_states_had_one_lifetime": 0.909}}, "density_of_states_at_the_chemical_potential_per_eV_and_atom_of_the_conductor": 0.412, "the_bulk's_density_of_states": 0.0739, "work_function_eV": 4.95, "excess_energy_eV_per_atom": 0.187, "excess_energy_per_nominal_surface_J_m2": 1.95}, "PBEsol+SOC": {"lengths_scaled_by": 0.9988, "ballistic_conductance_along": {"[010]": {"in_quanta_of_2e2_over_h_per_nm_of_width": 8.86, "per_area_of_the_cross_section_per_fOhm_m2": 0.386, "the_bulk's_per_fOhm_m2": 0.131, "over_the_bulk's": 2.94, "quanta_with_the_chemical_potential_shifted_by_eV": {"-0.2": 11.4, "-0.1": 10.4, "+0.1": 6.54, "+0.2": 5.59}, "conductivity_over_the_bulk's_if_all_states_had_one_lifetime": 1.62}, "[1-1-1]": {"in_quanta_of_2e2_over_h_per_nm_of_width": 7.48, "per_area_of_the_cross_section_per_fOhm_m2": 0.325, "the_bulk's_per_fOhm_m2": 0.164, "over_the_bulk's": 1.99, "quanta_with_the_chemical_potential_shifted_by_eV": {"-0.2": 8.42, "-0.1": 8.05, "+0.1": 6.31, "+0.2": 4.97}, "conductivity_over_the_bulk's_if_all_states_had_one_lifetime": 0.856}}, "density_of_states_at_the_chemical_potential_per_eV_and_atom_of_the_conductor": 0.395, "the_bulk's_density_of_states": 0.073}}, "agreement_on_the_conductance_per_area": {"[010]": {"range_across_methods_as_percent_of_their_mean": 3, "it_is": "above the bulk's in every method"}, "[1-1-1]": {"range_across_methods_as_percent_of_their_mean": 6, "it_is": "above the bulk's in every method"}}, "inside_the_film": {"about": "In r²SCAN. The shares of the conductance along [010] weigh each state by its projections on the atoms' spheres, which favour d orbitals.", "layers": 18, "spacings_of_the_top_layers_in_the_bulk_and_here_A": [[0.995, 0.959], [0.995, 0.868], [0.981, 1.012]], "percent_of_the_conductance_by_layer_from_the_top": [["Si", 3.4], ["W", 21.4], ["Si", 0.9], ["Si", 1.2], ["W", 13.5], ["Si", 0.8], ["Si", 0.6], ["W", 7.7], ["Si", 0.5], ["Si", 0.5], ["W", 7.7], ["Si", 0.6], ["Si", 0.8], ["W", 13.5], ["Si", 1.2], ["Si", 0.9], ["W", 21.4], ["Si", 3.4]]}, "structure_in_r²SCAN": {"repeat_A": [[3.2138, 0.0, 0.0], [1.6069, 4.2192, 0.0]], "currents'_directions": {"[010]": [1.0, 0.0, 0.0], "[1-1-1]": [0.356, 0.935, 0.0]}, "atoms_A": [["Si", 3.214, 3.59, 7.591], ["W", 3.214, 6.043, 8.551], ["Si", 1.607, 4.266, 9.419], ["Si", 0.0, 2.457, 10.431], ["W", 3.214, 4.87, 11.466], ["Si", 1.607, 3.065, 12.429], ["Si", 1.607, 5.464, 13.415], ["W", 3.214, 3.662, 14.419], ["Si", 3.214, 6.08, 15.408], ["Si", 1.607, 4.26, 16.392], ["W", 0.0, 2.459, 17.381], ["Si", 3.214, 4.875, 18.385], ["Si", 1.607, 3.055, 19.371], ["W", 1.607, 5.47, 20.334], ["Si", 3.214, 3.663, 21.369], ["Si", 3.214, 6.073, 22.381], ["W", 1.607, 4.297, 23.249], ["Si", 0.0, 2.53, 24.209]]}, "run_times": ["r²SCAN relaxation of a bulk crystal, in VASP, 2 runs (3 atoms): 59 to 133 s each on 16 vCPUs (AMD EPYC, Intel Xeon).", "r²SCAN bands of a bulk crystal, in VASP (3 atoms): 1,541 s on 32 vCPUs (Intel Xeon).", "PBEsol relaxation of a bulk crystal, in VASP, 2 runs (3 atoms): 16 to 63 s each on 16 vCPUs (AMD EPYC, Intel Xeon).", "PBEsol bands of a bulk crystal, in VASP (3 atoms): 377 s on 32 vCPUs (Intel Xeon).", "RPBE relaxation of a bulk crystal, in VASP, 2 runs (3 atoms): 25 to 100 s each on 16 vCPUs (AMD EPYC, Intel Xeon).", "RPBE bands of a bulk crystal, in VASP (3 atoms): 729 s on 32 vCPUs (AMD EPYC).", "PBEsol bands with spin–orbit coupling of a bulk crystal, in VASP (3 atoms): 2,118 s on 32 vCPUs (Intel Xeon).", "PBEsol relaxation of a film, in VASP, 2 runs (18 atoms): 723 to 1,231 s each on 16 vCPUs (AMD EPYC).", "r²SCAN relaxation of a film, in VASP (18 atoms): 1,199 s on 16 vCPUs (AMD EPYC).", "r²SCAN single point of a film, in VASP, 2 runs (18 atoms): 1,033 to 1,071 s each on 16 vCPUs (AMD EPYC, Intel Xeon).", "r²SCAN bands of a film, in VASP (18 atoms): 3,004 s on 16 vCPUs (AMD EPYC).", "r²SCAN single point of a bulk crystal, in VASP (3 atoms): 385 s on 16 vCPUs (Intel Xeon).", "PBEsol bands of a film, in VASP (18 atoms): 1,403 s on 16 vCPUs (AMD EPYC).", "PBEsol single point of a bulk crystal, in VASP (3 atoms): 170 s on 16 vCPUs (Intel Xeon).", "RPBE bands of a film, in VASP (18 atoms): 2,111 s on 16 vCPUs (AMD EPYC).", "RPBE single point of a bulk crystal, in VASP (3 atoms): 290 s on 16 vCPUs (AMD EPYC).", "PBEsol bands with spin–orbit coupling of a film, in VASP (18 atoms): 5,731 s on 16 vCPUs (AMD EPYC)."]}